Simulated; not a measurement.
{"formula": "Co8RuSe8", "space_group": "Fm-3m", "property": "band gap", "method": {"name": "HSE06, without phonons or spin–orbit coupling", "program": "dft", "known_error": "In our tests HSE06 left no gap in two magnets that are measured to have one of about 1 eV or more."}, "notes": ["The calculation keeps the crystal's symmetry, so it could miss a gap that needs orbitals or charges to order, or atoms to pair.", "The remaining notes are on the crystal's structure and ground state.", "r²SCAN can give a metal moments that are too large, or that the real one lacks, and can choose the wrong order.", "r²SCAN puts the magnetic metals Cr, Fe and Co too low in energy beside many of their compounds, so this crystal's energy above the hull may be too high."], "caution": "Some of these results are doubtful; see the notes after them.", "structure": {"cell": {"a": 10.437}, "sites": [["Co", "32f", 0.3782, 0.3782, 0.3782], ["Ru", "4a", 0, 0, 0], ["Se", "8c", 0.25, 0.25, 0.25], ["Se", "24e", 0.2374, 0, 0]], "relaxed_in": "r²SCAN", "starting_structure": "a guess, made by putting other elements into another crystal's structure, and relaxing or resizing it with learned potentials"}, "values": {"band_gap_eV": 0.0}, "ground_state": {"method": "r²SCAN", "program": "dft", "energy_above_hull_meV_per_atom": 80, "band_gap_eV": 0.0, "magnetic_order": "antiferromagnetic", "kind_of_order_is_decided_in_this_method": false}, "notes_on_the_results": {"notes": ["HSE06's state is the lower of two that were found with the d or f orbitals filled differently, by 10 meV per atom.", "The moments change markedly in HSE06: one on Co is 1.97 μB, against 1.16 μB in r²SCAN.", "The remaining notes are on the crystal's structure and ground state.", "The magnetic order is undecided, since the states that were compared may fill their orbitals differently."]}, "run_times": {"this_property": ["HSE06 single point with band energies, 2 runs (17 atoms, 75 k-points, spin-polarised): 4.1 min (bands at 10 k-points) and 4.5 min (bands at 12 k-points) on 32 vCPUs (Intel Xeon).", "PBEsol+U single point (17 atoms, 2×2×2 k-mesh, spin-polarised): 38 s on 4 vCPUs (Intel Xeon).", "PBEsol+U search for the lowest filling of the orbitals (17 atoms, 2×2×2 k-mesh, spin-polarised, light settings): 24 min on 4 vCPUs (Intel Xeon).", "PBEsol+U single point (17 atoms, 2×2×2 k-mesh, spin-polarised): 16 s on 4 vCPUs (Intel Xeon).", "Together these used 6.2 vCPU-hours."]}}